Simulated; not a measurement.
{"formula": "CaGa2As2", "space_group": "P6_3/mmc", "property": "point defect", "of": {"defect": "C on As's site"}, "method": {"name": "HSE06 supercell at one k-point, with the atoms held where r²SCAN left them after a search in PBEsol, and corrected for its size", "program": "VASP 6.6.1, with our DFT code for the band gap and the permittivities, and pydefect 0.10.1 for the correction"}, "notes": ["Only the nearest neighbours are listed, so longer bonds may be left out.", "A shallow level's depth isn't the hybrid's own, since the model takes its mass and permittivity from the study in r²SCAN."], "caution": "Some of these results are doubtful; see the notes after them.", "values": {"host_band_gap_eV": 0.48, "stable_charges": [0, -1], "transition_levels": [{"charges": "0/-1", "above_valence_band_eV": 0.0, "below_conduction_band_eV": 0.48, "kind": "shallow acceptor"}]}, "structure": {"cell": {"a": 3.975, "c": 16.729}, "sites": [["Ca", "2a", 0, 0, 0], ["Ga", "4f", "1/3", "2/3", 0.1769], ["As", "4f", "1/3", "2/3", 0.6153]], "relaxed_in": "r²SCAN", "starting_structure": "a guess, made by putting other elements into another crystal's structure, and relaxing or resizing it with learned potentials"}, "ground_state": {"method": "r²SCAN", "program": "our DFT code", "energy_above_hull_meV_per_atom": 0, "magnetic_order": "none"}, "notes_on_the_results": {"notes": ["Charges from +1 to −1 were calculated, in a supercell of 70 atoms whose images lie 10.5 Å apart. There, at one mean-value k-point, away from Γ, VASP relaxed ten defect structures with PBEsol, and then, with r²SCAN, the best at each charge that the defect held. A relaxation stops, often at its first step in the second functional, once it is predicted to gain under 4 meV more in the first or 8 meV in the second, and that gain is counted. One that runs out of steps may have up to 50 meV left. The size correction (after Kumagai and Oba) uses a static permittivity of 16 to 20 by axis, from our DFT code's perturbation theory with r²SCAN. That functional gives this crystal a direct gap of only 0.44 eV, so the permittivity is a rough one, from a coarse k-mesh that avoids the points of high symmetry.", "VASP then ran HSE06 on two of the defect's structures and on the perfect cell, with the atoms held. Those are the states that were stable in r²SCAN or might become so, and the hybrid hasn't tested any other charge. The valence-band top is the perfect cell's highest level, moved by r²SCAN's step from its k-point to the true top, and the gap of 0.5 eV is HSE06's by our DFT code.", "As the Fermi level rises through the gap, the defect's charge goes from 0 to −1. (0/−1) is shallow: no deeper state of its hole was found, and a hydrogen-like model with a calculated band mass of 0.15 free-electron masses binds it by under 0.01 eV. No positive state was found to be stable in the gap.", "Counting from the valence-band top, the study from r²SCAN's energies, in the same gap, has (0/−1) shallow, under 0.01 eV from the valence-band top by a hydrogen-like model.", "At a charge of −1, it has 3 Ga at 2.12 Å and 3 Ca at 2.71 Å, where As had 3 Ga at 2.52 Å and 3 Ca at 3.00 Å.", "In HSE06 some of the charge is in a band at a charge of 0, so that state is left out.", "These further numbers aren't settled. A state at a charge of 0 isn't counted, since some of the charge is in a band. If it is counted, then by HSE06's own states, at 0 and −1, (0/−1) lies 0.69 eV inside the valence band. The energy of so spread a hole depends on the cell. At its one k-point, the perfect crystal's highest filled level lies 0.91 eV below the valence-band top, and the hole gains up to 0.08 eV by exchange with itself.", "The remaining notes are on the crystal's structure and ground state.", "In r²SCAN, a gap as narrow as this crystal's is often half the real one, or less."], "on_the_method": {"known_error": "Only two deep acceptors' levels were checked, which were 0.06 and 0.13 eV deeper than measured."}}, "run_times": {"this_property": ["Our DFT code, r²SCAN single point (10 atoms, 72 k-points): 11 s on 4 vCPUs (Intel Xeon).", "Our DFT code, HSE06 single point with band energies, 2 runs (10 atoms, 98 k-points): 47 s (bands at 1 k-point) and 58 s (bands at 3 k-points) on 16 vCPUs (AMD EPYC).", "Our DFT code, r²SCAN single point with band energies (10 atoms, 128 k-points, bands at 4 k-points): 11 s on 4 vCPUs (Intel Xeon).", "Our DFT code, r²SCAN DFPT permittivity and Born charges with their ground state (10 atoms, 72 k-points): 87 s on 16 vCPUs (AMD EPYC).", "Our DFT code, r²SCAN DFPT Γ-point phonons with their ground state (10 atoms, 72 k-points): 12 min on 16 vCPUs (Intel Xeon).", "pydefect, finite-size charge corrections, 10 runs: 2 to 3 s each on 4 vCPUs, summing to 23 s.", "Its runs, timed or not, include those on the perfect crystal, and the semilocal search for the defect's structures."]}}